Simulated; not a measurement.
{"formula": "Mg2Al3", "space_group": "R-3m", "property": "plasma frequency and Fermi velocity", "method": {"name": "r²SCAN", "program": "The DFT code and BoltzTraP2 26.3.1", "known_error": "In our tests on 28 metals, its plasma frequencies missed the measured ones by 13% in the median and were mostly too high, most of all in the magnets Fe and FeSn, at 1.7 and 2.6 times the measured."}, "notes": ["BoltzTraP2 interpolated the bands from 4807 irreducible k-points. The sums over the Fermi surface are at 300 K, without spin–orbit coupling. The plasma frequency is Drude's, unscreened. All electrons are taken to have one mean free path λ, which isn't calculated. Correlations that make electrons heavier are left out."], "structure": {"cell": {"a": 2.972, "c": 36.139}, "sites": [["Mg", "6c", 0, 0, 0.2039], ["Al", "3a", 0, 0, 0], ["Al", "6c", 0, 0, 0.3951]], "relaxed_in": "r²SCAN", "starting_structure": "a calculated one from the Alexandria database"}, "values": {"plasma_frequency_eV": 8.72, "rms_fermi_velocity_1e5_m_per_s": 12.2, "resistivity_times_mean_free_path_1e-16_ohm_m2": 8.38, "lowest_plasma_frequency_eV": 8.63, "highest_plasma_frequency_eV": 8.77, "resistivity_times_mean_free_path_along_best_axis_1e-16_ohm_m2": 8.36, "resistivity_times_mean_free_path_along_worst_axis_1e-16_ohm_m2": 8.43}, "ground_state": {"method": "r²SCAN", "program": "dft", "energy_above_hull_meV_per_atom": 68, "magnetic_order": "none"}, "notes_on_the_results": {"notes": ["The plasma frequency is 8.77 eV in the ab plane and 8.63 along c, with a root mean square of 8.72. On their own k-mesh, these sums have 0.36 states per eV and atom at the Fermi level.", "The resistivity times λ is 8.36 × 10⁻¹⁶ Ω m² in the ab plane and 8.43 along c, with a harmonic mean of 8.38."]}, "run_times": {"this_property": ["r²SCAN single point with band energies, 6 runs (5 atoms, 675 k-points): from 8 s (bands at 111 k-points) to 16 s (bands at 320 k-points) on 4 vCPUs (AMD EPYC), summing to 69 s.", "r²SCAN single point with band energies, 4 runs (5 atoms, 675 k-points): from 6 s (bands at 612 k-points) to 11 s (bands at 2,404 k-points) on 16 vCPUs (AMD EPYC), summing to 36 s.", "BoltzTraP2, band interpolation and Boltzmann transport, 4 runs (5 atoms): from 10 s (5 bands, 111 irreducible k-points) to 22 s (5 bands, 1,633 irreducible k-points) on 4 vCPUs (AMD EPYC), summing to 53 s.", "BoltzTraP2, band interpolation and Boltzmann transport (5 atoms, 6 bands, 4,807 irreducible k-points): 90 s on 32 vCPUs (AMD EPYC).", "Together these used 66 vCPU-minutes."]}}